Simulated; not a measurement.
{"material": "amorphous SiO₂/largely crystalline HfO₂ with an oxide layer of 50% Cs and 50% Tl", "family": "dipole layers between amorphous silica and largely crystalline hafnia", "design": {"dopant": "Tl", "codopant": "Cs", "share": 50}, "added_cations_1e14_per_cm2": {"Cs": 3.63, "Tl": 3.63}, "method": "Learned potentials made this structure. NEP89 quenched the two films, and PET-MAD relaxed them, and then, with every mass set to 25 u, melted the middle of the stack at 5000 K, held it at 3200 K for 4.5 ps, cooled it to 1400 K in 9 ps and then to 100 K, and relaxed it. r²SCAN at 500 eV (PAW, Γ point, dipole correction) then relaxed it for up to 12 steps, towards 0.12 eV/Å. Atoms tagged 0 stayed where the potentials put them, and those tagged 2 moved as one body. The undoped stacks' and crystalline oxides' values were calculated beforehand in the DFT code, with the same PAW files. A threshold shift is the vacuum step of a blank, which is the same stack with a layer of HfO₂, less this stack's.", "check_against_measurements": "This method missed its check: for six elements, differences between mean shifts were 0.32 V off, where 0.25 was allowed and predicting no change gives 0.44. That supports a large change's direction, and not its size. The other quantities are unchecked. No measured shift was compared for Cs. No measured shift was compared for Tl.", "limits": "There is no silicon channel, gate metal or fixed charge, and the layer was put at the interface by hand. The potentials have no explicit long-range electrostatics. PET-MAD's energies favour large dipoles more than r²SCAN's do, so it probably exaggerates differences between layers. The slab's free faces can set its gap. The melt's height is fixed by an assumed volume for each oxide, which the added thickness mostly repeats.", "note": "This is one small glass. Its step scatters from glass to glass by 0.6 to 1.2 V, depending on the layer, so only the mean of many is a prediction. A state's shares are as the DFT code divides it among the atoms, and another division would give other shares.", "zero_of_the_shifts": "The blank only adds HfO₂ to HfO₂, which should shift nothing, yet its vacuum step lies 0.26 ± 0.05 V from that of the stack with no layer, for an unknown cause. So the zero of these shifts is unsure by about that much, and those from the blank were mostly more negative than the measured ones.", "threshold_shift_of_all_cells_V": {"mean": -1.722, "standard_error": 0.103, "cells": 122, "mean_from_the_stack_with_no_layer": -1.457}, "r2SCAN": {"vacuum_step_hafnia_less_silica_eV": -0.593, "slab_gap_eV": 3.227, "highest_filled_state_shares": {"O": 0.56, "Si": 0.0, "Hf": 0.04, "Tl": 0.39, "Cs": 0.01}, "lowest_empty_state_shares": {"O": 0.27, "Si": 0.0, "Hf": 0.03, "Tl": 0.55, "Cs": 0.15}, "threshold_shift_V": -0.79, "largest_force_left_eV_per_angstrom": 0.34, "dopants": {"Cs": {"effective_coordination_number": 4.63, "oxygen_bond_angstrom": 3.054, "share_of_its_oxygens_on_Si": 0.5, "share_of_its_oxygens_on_Hf": 0.5}, "Tl": {"effective_coordination_number": 3.05, "oxygen_bond_angstrom": 2.544, "share_of_its_oxygens_on_Si": 0.1, "share_of_its_oxygens_on_Hf": 0.9}}, "Si_O_Si_bridges": 48, "oxygens_on_one_Si": 1, "O_O_bonds": 0}, "structure_from_the_learned_potentials": {"cell_angstrom": [10.5, 10.5, 30.0], "elements": "O O O O O O O O Si O Si O O O Si O Si O O Si O Si O O Si Si Si O O O Si O O O Si O Si O O O Si O O O O O O O O Si Si Si Si O Si O O O O Si O O Si O Si O Si O O O Si Si Hf O O Hf Hf O O O O Hf O O O O O Hf O Hf O O O O Hf O O Hf O Hf O Hf O O O O O O Hf O O O O Hf Hf Hf O Hf O O Hf O O O Hf O Hf O O O Hf Hf O O Hf O Hf O O O Hf O Hf O Tl O O Tl Cs Cs Tl Tl O Cs Cs O", "tags": "001010101101101100101000000111100101010101101000101000101111001110101011212122221212212111121121211212122211222212112122112122122122112111121211111111111111", "positions_angstrom": [[5.346, 7.885, 5.579], [6.791, 5.822, 5.98], [7.027, 2.054, 10.294], [0.037, 2.566, 6.795], [6.406, 7.756, 9.912], [3.437, 4.273, 8.214], [8.818, 5.333, 12.278], [1.665, 0.792, 5.826], [3.727, 9.037, 11.267], [6.638, 3.921, 12.221], [1.586, 2.216, 6.589], [7.328, 5.043, 10.048], [0.384, 9.195, 10.652], [2.336, 8.826, 7.325], [7.404, 0.559, 9.658], [1.771, 3.513, 10.009], [7.77, 0.373, 6.427], [4.191, 5.452, 5.955], [6.629, 6.715, 12.068], [1.474, 7.513, 7.802], [5.164, 1.842, 12.296], [8.383, 5.905, 6.249], [7.542, 0.557, 8.023], [5.347, 9.317, 7.775], [9.937, 8.491, 6.039], [5.214, 8.133, 8.89], [2.143, 9.734, 5.964], [0.474, 3.945, 12.132], [5.009, 8.652, 12.132], [3.898, 8.481, 9.757], [10.151, 0.074, 11.089], [5.153, 6.782, 7.974], [8.458, 3.424, 8.114], [2.632, 2.435, 12.22], [2.932, 2.97, 9.029], [3.344, 0.093, 11.334], [5.375, 6.476, 6.377], [7.606, 9.093, 12.465], [8.534, 5.994, 7.874], [2.446, 8.17, 11.798], [9.028, 3.075, 6.616], [7.618, 1.388, 12.786], [9.884, 4.894, 9.888], [8.937, 9.77, 6.128], [0.485, 6.591, 11.639], [9.098, 7.178, 5.502], [3.725, 9.862, 5.523], [1.899, 6.135, 7.022], [8.935, 0.248, 10.095], [8.52, 4.809, 8.984], [6.51, 8.45, 11.434], [2.922, 4.879, 6.783], [5.168, 9.394, 6.146], [10.449, 7.977, 7.493], [8.212, 10.413, 13.248], [0.84, 8.941, 5.26], [6.413, 10.064, 10.453], [0.578, 1.402, 10.971], [9.767, 10.465, 12.647], [1.278, 2.778, 11.37], [6.382, 10.398, 5.714], [2.355, 1.893, 7.975], [1.172, 7.816, 10.833], [4.041, 2.289, 9.984], [6.672, 2.307, 11.866], [8.192, 1.866, 5.919], [3.836, 1.612, 11.461], [2.261, 3.598, 5.991], [1.592, 7.218, 9.392], [8.988, 4.465, 5.764], [10.175, 5.197, 11.451], [7.316, 5.329, 11.666], [3.938, 2.388, 24.315], [9.218, 7.591, 20.575], [2.65, 4.141, 24.685], [5.543, 7.806, 19.275], [1.273, 4.14, 23.215], [0.151, 9.39, 22.919], [7.931, 5.883, 22.725], [7.925, 9.385, 22.724], [6.746, 4.064, 21.069], [3.935, 9.388, 24.316], [0.355, 4.114, 17.092], [5.404, 5.889, 22.917], [5.089, 7.638, 24.736], [4.954, 3.946, 17.354], [2.677, 9.388, 22.733], [5.522, 3.969, 19.171], [1.438, 4.122, 21.077], [0.118, 4.119, 18.992], [9.537, 9.584, 18.974], [7.895, 7.637, 24.677], [6.847, 0.645, 21.01], [6.917, 9.345, 19.029], [1.272, 7.641, 23.217], [3.845, 7.372, 20.286], [2.644, 0.638, 24.687], [2.735, 9.207, 20.579], [10.438, 7.574, 17.017], [3.941, 5.888, 24.313], [9.432, 0.63, 21.021], [6.524, 4.14, 23.21], [4.979, 7.833, 17.43], [10.336, 7.641, 24.74], [5.091, 4.139, 24.738], [2.647, 7.641, 24.688], [4.432, 9.743, 19.716], [3.824, 4.425, 20.206], [9.184, 9.388, 24.308], [2.681, 5.892, 22.732], [0.153, 2.391, 22.919], [5.4, 9.391, 22.92], [6.425, 5.892, 19.189], [9.186, 2.39, 24.309], [5.782, 0.641, 19.097], [0.236, 0.634, 19.519], [5.087, 0.64, 24.74], [2.773, 2.57, 20.595], [7.894, 0.641, 24.673], [10.334, 0.639, 24.737], [0.048, 7.646, 18.915], [1.439, 7.66, 21.118], [7.897, 4.142, 24.686], [4.46, 2.049, 19.731], [6.517, 0.64, 23.208], [7.927, 2.397, 22.725], [8.21, 9.376, 20.61], [0.156, 5.891, 22.924], [10.338, 4.138, 24.739], [1.525, 9.372, 19.024], [1.27, 0.64, 23.215], [9.185, 5.887, 24.311], [6.928, 2.434, 18.964], [9.24, 4.156, 20.697], [6.52, 7.64, 23.207], [6.755, 7.704, 21.092], [2.525, 5.9, 20.652], [1.377, 5.946, 19.046], [9.578, 2.231, 19.022], [2.679, 2.386, 22.733], [8.047, 5.847, 20.513], [5.401, 2.391, 22.92], [8.199, 2.412, 20.604], [9.277, 5.794, 18.811], [7.642, 8.598, 16.465], [1.581, 2.338, 19.047], [1.785, 0.628, 21.026], [6.723, 2.52, 16.141], [3.939, 5.476, 11.316], [2.908, 6.03, 16.545], [4.137, 9.535, 16.215], [9.22, 5.541, 16.222], [5.492, 0.621, 17.162], [0.61, 9.135, 14.878], [2.676, 2.403, 16.312], [8.275, 10.267, 14.806]]}, "structure_after_r2SCAN": {"cell_angstrom": [10.5, 10.5, 30.0], "elements": "O O O O O O O O Si O Si O O O Si O Si O O Si O Si O O Si Si Si O O O Si O O O Si O Si O O O Si O O O O O O O O Si Si Si Si O Si O O O O Si O O Si O Si O Si O O O Si Si Hf O O Hf Hf O O O O Hf O O O O O Hf O Hf O O O O Hf O O Hf O Hf O Hf O O O O O O Hf O O O O Hf Hf Hf O Hf O O Hf O O O Hf O Hf O O O Hf Hf O O Hf O Hf O O O Hf O Hf O Tl O O Tl Cs Cs Tl Tl O Cs Cs O", "tags": "001010101101101100101000000111100101010101101000101000101111001110101011212122221212212111121121211212122211222212112122112122122122112111121211111111111111", "positions_angstrom": [[5.346, 7.885, 5.579], [6.791, 5.822, 5.98], [7.058, 2.038, 10.29], [0.037, 2.566, 6.795], [6.437, 7.763, 9.877], [3.437, 4.273, 8.214], [8.815, 5.333, 12.236], [1.665, 0.792, 5.826], [3.744, 9.005, 11.273], [6.664, 3.892, 12.208], [1.586, 2.216, 6.589], [7.321, 5.026, 10.026], [0.323, 9.075, 10.814], [2.336, 8.826, 7.325], [7.434, 0.543, 9.667], [1.739, 3.445, 10.006], [7.77, 0.373, 6.427], [4.191, 5.452, 5.955], [6.597, 6.678, 12.037], [1.474, 7.513, 7.802], [5.163, 1.835, 12.284], [8.383, 5.905, 6.249], [7.542, 0.557, 8.023], [5.347, 9.317, 7.775], [9.937, 8.491, 6.039], [5.214, 8.133, 8.89], [2.143, 9.734, 5.964], [0.434, 3.86, 12.13], [5.042, 8.634, 12.128], [3.915, 8.489, 9.758], [10.134, -0.003, 11.188], [5.153, 6.782, 7.974], [8.458, 3.424, 8.114], [2.636, 2.402, 12.218], [2.932, 2.97, 9.029], [3.36, 0.063, 11.334], [5.375, 6.476, 6.377], [7.66, 9.014, 12.414], [8.534, 5.994, 7.874], [2.499, 8.1, 11.81], [9.028, 3.075, 6.616], [7.604, 1.331, 12.766], [9.889, 4.873, 9.874], [8.937, 9.77, 6.128], [0.569, 6.475, 11.655], [9.098, 7.178, 5.502], [3.725, 9.862, 5.523], [1.899, 6.135, 7.022], [8.962, 0.209, 10.13], [8.52, 4.809, 8.984], [6.526, 8.442, 11.394], [2.922, 4.879, 6.783], [5.168, 9.394, 6.146], [10.449, 7.977, 7.493], [8.154, 10.347, 13.254], [0.84, 8.941, 5.26], [6.436, 10.06, 10.458], [0.615, 1.288, 11.034], [9.733, 10.442, 12.755], [1.27, 2.708, 11.367], [6.382, 10.398, 5.714], [2.355, 1.893, 7.975], [1.213, 7.738, 10.876], [4.04, 2.269, 9.969], [6.679, 2.279, 11.852], [8.192, 1.866, 5.919], [3.842, 1.59, 11.436], [2.261, 3.598, 5.991], [1.578, 7.238, 9.388], [8.988, 4.465, 5.764], [10.184, 5.139, 11.441], [7.307, 5.304, 11.633], [2.96, 1.755, 23.755], [8.22, 6.967, 20.068], [1.672, 3.508, 24.125], [4.565, 7.184, 18.651], [0.295, 3.507, 22.655], [-0.827, 8.758, 22.359], [6.953, 5.25, 22.165], [6.947, 8.752, 22.164], [5.759, 3.435, 20.512], [2.957, 8.755, 23.756], [-0.608, 3.506, 16.582], [4.426, 5.256, 22.358], [4.111, 7.005, 24.176], [3.972, 3.48, 16.81], [1.699, 8.756, 22.173], [4.535, 3.357, 18.598], [0.462, 3.494, 20.506], [-0.848, 3.467, 18.481], [8.57, 8.941, 18.447], [6.917, 7.004, 24.117], [5.852, 0.015, 20.428], [5.955, 8.724, 18.426], [0.294, 7.008, 22.657], [2.854, 6.735, 19.647], [1.666, 0.006, 24.127], [1.772, 8.569, 20.01], [9.437, 6.998, 16.515], [2.963, 5.255, 23.753], [8.441, 0.001, 20.494], [5.546, 3.507, 22.65], [4.065, 7.216, 16.786], [9.358, 7.008, 24.18], [4.113, 3.506, 24.178], [1.669, 7.008, 24.129], [3.465, 9.109, 19.142], [2.851, 3.776, 19.664], [8.206, 8.755, 23.748], [1.703, 5.259, 22.172], [-0.825, 1.758, 22.359], [4.422, 8.758, 22.36], [5.442, 5.272, 18.648], [8.208, 1.756, 23.749], [4.795, 0.012, 18.528], [-0.752, 0.008, 19.017], [4.109, 0.007, 24.18], [1.804, 1.941, 20.041], [6.916, 0.008, 24.113], [9.356, 0.006, 24.177], [-0.949, 6.961, 18.454], [0.459, 7.024, 20.538], [6.919, 3.509, 24.126], [3.447, 1.421, 19.093], [5.539, 0.007, 22.648], [6.949, 1.764, 22.165], [7.207, 8.744, 20.058], [-0.822, 5.258, 22.364], [9.36, 3.505, 24.179], [0.566, 8.748, 18.47], [0.292, 0.007, 22.655], [8.207, 5.254, 23.751], [5.944, 1.815, 18.408], [8.253, 3.524, 20.142], [5.542, 7.007, 22.647], [5.748, 7.097, 20.512], [1.576, 5.267, 20.103], [0.399, 5.308, 18.511], [8.592, 1.593, 18.482], [1.701, 1.753, 22.173], [7.04, 5.22, 19.969], [4.423, 1.758, 22.36], [7.207, 1.791, 20.055], [8.308, 5.181, 18.294], [7.056, 8.143, 15.953], [0.601, 1.708, 18.506], [0.814, -0.005, 20.472], [6.244, 1.802, 15.753], [3.976, 5.488, 13.011], [1.76, 5.523, 16.079], [3.804, 8.874, 15.222], [8.241, 4.895, 15.691], [4.607, 0.059, 16.567], [0.154, 9.171, 15.454], [2.028, 1.817, 15.88], [7.994, 10.159, 14.8]]}, "run_times": ["melt and quench of 2 cells with the learned potential PET-MAD, 64 runs (156 atoms): 1,880 to 4,487 s each on 4 vCPUs (AMD EPYC, Intel Xeon).", "r²SCAN relaxation, 124 runs (156 atoms): 123 to 1,184 s each on 16 vCPUs (AMD EPYC, Intel Xeon).", "HSE06 single point, 4 runs (156 atoms): 455 to 1,571 s each on 16 vCPUs (AMD EPYC, Intel Xeon)."]}